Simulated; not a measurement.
{"formula": "CrSi", "space_group": "P2_13", "property": "surface energy and work function", "of": {"face": "(1 0 0)", "terminations": ["Cr, with Si at 0.12 Å beneath it as cut", "Cr, with Si at 0.11 Å beneath it as cut"]}, "method": {"name": "r²SCAN on a slab", "program": "dft", "known_error": "In our r²SCAN tests on four faces of Fe and Ni, work functions were 0.25 to 1.0 eV too low, and Fe's mean surface energy matched measurement; other magnets' are untested."}, "notes": ["The slab was started in the crystal's magnetic order, and no other was tried at the face.", "The surface stress is rough: in our test on one face of a metal, it went from 0.8 to 1.9 N/m with the mesh and the thickness.", "The moments are sizes, for each element's outermost atoms, however deep those lie. Each is within a sphere whose radius is about 0.4 of its atom's shortest bond, so a change in that bond at the face changes the value by that alone.", "The cut breaks 28.1 Cr–Si (2.33 to 2.59 Å) and 18.7 Cr–Cr (2.80 to 2.84 Å) bonds per nm², for the two new faces together.", "The slab's two sides differ, so its energy and stress are their means, and any pair of numbers is in the order of the terminations.", "The slab is bare and stoichiometric. A learned potential (PET-OMat) chose its cut and starting positions, from which r²SCAN relaxed it, with its middle held. A reconstruction may have been missed, and no other thickness was tried.", "The remaining notes are on the crystal's structure and ground state.", "r²SCAN puts the magnetic metals Cr, Fe and Co too low in energy beside many of their compounds, so one that has been made can seem unstable, most of all where that element is among its competing phases.", "r²SCAN can give a metal moments that are too large, or that the real one lacks, and can choose the wrong order."], "caution": "Some of these results are doubtful; see the notes after them.", "structure": {"cell": {"a": 4.621}, "sites": [["Cr", "4a", 0.1114, 0.1114, 0.1114], ["Si", "4a", 0.4039, 0.4039, 0.4039]], "relaxed_in": "r²SCAN", "starting_structure": "a measured one from the Crystallography Open Database", "slab": {"atoms": 24, "thickness_A": 13.9, "surface_cell": {"a": 4.62, "b": 4.62, "gamma": 90.4}}}, "values": {"mean_surface_energy_J_per_m2": 1.93, "work_function_eV": [4.03, 4.06], "mean_tensile_surface_stress_averaged_over_directions_N_per_m": 0.2, "outer_atoms_move_out_from_slab_middle_A": [{"Cr": -0.08}, {"Cr": 0.05}], "moment_within_spheres_of_topmost_atoms_μB": [{"Cr": 3.04}, {"Cr": 3.22}], "their_moment_within_spheres_in_the_crystal_μB": [{"Cr": 2.04}, {"Cr": 1.47}]}, "measured": ["Measured on CrSi (P213): work function 3.47 eV (298 K)."], "ground_state": {"method": "r²SCAN", "program": "dft", "energy_above_hull_meV_per_atom": 70, "magnetic_order": "ferrimagnetic", "kind_of_order_is_decided_in_this_method": false}, "notes_on_the_results": {"notes": ["Another cut of this face, which the learned potential puts about as low or lower, wasn't calculated to the end or failed a check.", "The remaining notes are on the crystal's structure and ground state.", "The magnetic order is undecided, since the lowest states are too close to rank with confidence.", "In its magnetic order, a distortion strains the crystal by up to 0.7% and shifts atoms by up to 0.05 Å, which is averaged out in the structure that is given."]}, "run_times": {"this_property": ["The learned potential PET-OMat, first guess at the structure, which DFT may not use (8 atoms): 9 s on 4 vCPUs (Intel Xeon).", "The learned potential PET-OMat, screening and relaxations of candidate slabs, 3 runs (at most 96 atoms): from 58 s (1 face) to 3.1 min (8 faces) on 16 vCPUs (AMD EPYC), summing to 6.5 min.", "r²SCAN relaxation in a fixed cell, 6 runs (spin-polarised, cell with vacuum): from 9.5 min (24 atoms, 64 k-points, 7 steps) to 2.2 h (64 atoms, 24 k-points, 16 steps) on 16 vCPUs, summing to 5.7 h.", "r²SCAN single point, 11 runs (spin-polarised): from 3.9 min (8 atoms, 2,160 k-points) to 72 min (64 atoms, 49 k-points, cell with vacuum) on 16 vCPUs, summing to 3.4 h.", "Together these used 149 vCPU-hours.", "These runs were for 6 cuts of its faces together."]}}